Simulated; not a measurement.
{"formula": "CdSnAsP", "space_group": "Cc", "property": "electric field gradients and quadrupole couplings", "method": {"name": "r²SCAN+rVV10", "program": "dft", "known_error": "In our tests on 74 crystals, 83 quadrupole couplings of various elements lay typically 10% from the measured ones, and within 25% four times in five, though small ones can be far off."}, "notes": ["The gradients are for atoms at rest. Vzz is the tensor's principal value of largest size. A coupling is the size of eQVzz/h, for the isotope's tabulated quadrupole moment Q (Stone, IAEA, INDC(NDS)-0833, 2021).", "Spin–orbit coupling is left out, which can move the gradients at and beside Sn. In our tests it moved some heavy elements' by next to nothing, and Bi's in Bi₂Se₃ by over half."], "caution": "Some of these results are doubtful; see the notes after them.", "structure": {"cell": {"a": 8.501, "b": 8.502, "c": 7.228, "beta": 125.65}, "sites": [["Cd", "4a", 0, 0.1354, 0], ["Sn", "4a", 0.0113, 0.3777, 0.5008], ["As", "4a", 0.1341, 0.1243, 0.7497], ["P", "4a", 0.1296, 0.3808, 0.2514]], "relaxed_in": "r²SCAN+rVV10", "starting_structure": "a calculated one from the Open Quantum Materials Database"}, "values": {"sites": {"Cd": {"Vzz_1e21_V_per_m2": 3.69, "asymmetry": 0.5}, "Sn": {"Vzz_1e21_V_per_m2": 0.29, "asymmetry": 0.86}, "As": {"Vzz_1e21_V_per_m2": -15.8, "asymmetry": 0.66, "Vzz_axis": "at 88° to its shortest bond (to Sn)", "isotope": "75As", "quadrupole_coupling_size_MHz": 119, "highest_NQR_line_MHz": 63.6}, "P": {"Vzz_1e21_V_per_m2": -5.84, "asymmetry": 0.82}}}, "ground_state": {"method": "r²SCAN+rVV10", "program": "dft", "energy_above_hull_meV_per_atom": 2, "magnetic_order": "none"}, "notes_on_the_results": {"notes": ["By Löwdin's projections, As's p orbital along the axis of Vzz holds 1.60 electrons, and the two across it 1.22 each on average. These counts move charge from anions to cations, so they compare only between sites with like neighbours, and to about 0.03 electron. In our tests such counts followed large changes of a gradient, but not always those of about 10%.", "Where the asymmetry is near 1, Vzz's sign and axis say little.", "The remaining notes are on the crystal's structure and ground state.", "In r²SCAN+rVV10, a gap as narrow as this crystal's is often half the real one, or less."]}, "run_times": {"this_property": ["r²SCAN+rVV10 single point with electric field gradients (8 atoms, 180 k-points): 26 s on 4 vCPUs (AMD EPYC).", "r²SCAN+rVV10 single point (8 atoms, 180 k-points): 37 s on 4 vCPUs (AMD EPYC).", "Together these used 4.2 vCPU-minutes."]}}